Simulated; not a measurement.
{"formula": "CsKHgS2", "space_group": "Cmme", "property": "effective masses", "method": {"name": "r²SCAN+rVV10 without spin–orbit coupling or phonons, as the bare bands' conductivity masses, averaged over each edge's carriers at 300 K", "program": "The DFT code and BoltzTraP2 26.3.1", "known_error": "We have no test on bands as narrow as its holes', whose masses depend strongly on the functional, and whose real carriers often hop as small polarons, while in our tests the electrons' masses of 12 semiconductors were 8% off HSE06's."}, "notes": ["A carrier's mass is the harmonic mean over directions.", "The distance to the next band is the least at one k-point, among the states within 0.1 eV of the edge.", "The remaining notes are on the crystal's structure and ground state.", "The gap in r²SCAN+rVV10 is typically 20 to 30% too narrow, by our tests."], "values": {"electron_mass_mₑ": 0.45, "electron_masses_by_direction_mₑ": {"along b": 0.3, "along c": 0.52, "along a": 0.69}, "electron_density_of_states_mass_mₑ": 0.46, "effective_density_of_conduction_states_at_300_K_per_cm3": 7.9e+18, "conduction_bottom_at": "Γ", "distance_to_the_next_conduction_band_eV": 0.32, "hole_mass_mₑ": 3.5, "hole_masses_by_direction_mₑ": {"along b": 2.0, "along c": 5.3, "along a": 5.9}, "hole_density_of_states_mass_mₑ": 7.1, "effective_density_of_valence_states_at_300_K_per_cm3": 4.7e+20, "valence_top_at": "Γ", "distance_to_the_next_valence_band_eV": 0.0}, "structure": {"cell": {"a": 6.831, "b": 15.022, "c": 6.522}, "sites": [["Cs", "4g", 0, 0.25, 0.2684], ["K", "4a", 0.25, 0, 0], ["Hg", "4d", 0, 0, 0.5], ["S", "8m", 0, 0.1211, 0.7241]], "relaxed_in": "r²SCAN+rVV10", "starting_structure": "a calculated one from the Alexandria database"}, "ground_state": {"method": "r²SCAN+rVV10", "program": "dft", "energy_above_hull_meV_per_atom": 51, "magnetic_order": "none"}, "run_times": {"this_property": ["r²SCAN+rVV10 single point with band energies (10 atoms, 36 k-points, bands at 36 k-points): 15 s on 4 vCPUs (Intel Xeon).", "r²SCAN+rVV10 single point with band energies, 5 runs (10 atoms, 36 k-points): from 10 s (bands at 103 k-points) to 29 s (bands at 320 k-points) on 16 vCPUs (Intel Xeon), summing to 86 s.", "BoltzTraP2, band interpolation and Boltzmann transport (10 atoms, 7 bands, 577 irreducible k-points): 17 s on 4 vCPUs (AMD EPYC).", "Together these used 25 vCPU-minutes."]}}